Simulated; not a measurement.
{"formula": "HgBeTe2", "space_group": "Cm", "property": "band gap under pressure", "method": {"name": "r²SCAN+rVV10, from cells of slightly less and more volume with the shape and atoms relaxed, at 0 K", "program": "dft", "known_error": "In our tests of r²SCAN on nine mostly stiff crystals without moments, the gap's dE/d ln V was on average 1.0 eV from the measured one and its dE/dP 7 meV per GPa, though a soft crystal's error per GPa can be many times that."}, "notes": ["The slopes leave out spin–orbit coupling, which can change them.", "The remaining notes are on the crystal's structure and ground state.", "Without spin–orbit coupling, a narrow gap in r²SCAN+rVV10 of a compound of Sb, Te, Hg or Tl can be too wide as well as too narrow.", "With spin–orbit coupling a gap in r²SCAN+rVV10 is usually too narrow, so it needn't be nearer the real one than the gap without."], "structure": {"cell": {"a": 14.12, "b": 4.239, "c": 7.535, "beta": 98.85}, "sites": [["Hg", "2a", 0, 0, 0], ["Hg", "2a", 0.2409, 0, 0.722], ["Be", "2a", 0.4896, 0, 0.47], ["Be", "2a", 0.7483, 0, 0.2392], ["Te", "2a", 0.2015, 0, 0.0754], ["Te", "2a", 0.4415, 0, 0.7651], ["Te", "2a", 0.6643, 0, 0.5006], ["Te", "2a", 0.9237, 0, 0.3214]], "relaxed_in": "r²SCAN+rVV10", "starting_structure": "a calculated one from the Alexandria database"}, "values": {"gap_slope_with_pressure_meV_per_GPa": null, "gap_slope_with_log_volume_eV": null, "least_direct_gap_slope_with_log_volume_eV": -2.88, "hydrostatic_bulk_modulus_GPa": 50.7}, "ground_state": {"method": "r²SCAN+rVV10", "program": "dft", "energy_above_hull_meV_per_atom": 35, "band_gap_eV": 1.14, "band_gap_with_spin_orbit_eV": 0.96, "magnetic_order": "none"}, "notes_on_the_results": {"notes": ["With 2% less and more volume (steps of 0.02 in ln V), and the shape and atoms relaxed, the pressure changes by +1.06 and −0.97 GPa, which is a bulk modulus of 50.7 GPa. Each 1% of volume changes a by 0.34%, b by 0.40% and c by 0.26%, and the angles too.", "The r²SCAN+rVV10 gap changes by +41 meV when squeezed and by −60 meV when stretched. Those make no single slope, as the bottom of the conduction bands moves to another k-point when squeezed. The squeezed side alone gives a dE/d ln V of −2.05 eV and the stretched side −3.00, and neither counts as a result.", "The least direct gap changes by +55 meV when squeezed and by −60 meV when stretched, so its dE/d ln V is −2.88 eV and its dE/dP is 56.8 meV per GPa."]}, "run_times": {"this_property": ["r²SCAN+rVV10 relaxation in a fixed cell, 7 runs (8 atoms, 200 k-points): from 15 s (5 steps) to 28 s (3 steps) on 16 vCPUs (AMD EPYC), summing to 2.3 min.", "r²SCAN+rVV10 single point with band energies, 3 runs (8 atoms, 48 k-points, bands at 29 k-points): 14 to 15 s each on 4 vCPUs (AMD EPYC), summing to 44 s.", "Together these used 40 vCPU-minutes."]}}